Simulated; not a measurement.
{"formula": "MgTi3N4", "space_group": "Cmmm", "property": "electric field gradients and quadrupole couplings", "method": {"name": "r²SCAN", "program": "dft", "known_error": "In our tests on 74 crystals, 83 quadrupole couplings of various elements lay typically 10% from the measured ones, and within 25% four times in five, though small ones can be far off."}, "notes": ["The gradients are for atoms at rest. Vzz is the tensor's principal value of largest size. A coupling is the size of eQVzz/h, for the isotope's tabulated quadrupole moment Q (Stone, IAEA, INDC(NDS)-0833, 2021). A site's number counts its element's sites in the structure's order."], "caution": "Some of these results are doubtful; see the notes after them.", "values": {"sites": {"Mg": {"Vzz_1e21_V_per_m2": -0.04, "asymmetry": 0.85, "isotope": "25Mg", "quadrupole_coupling_size_MHz": 0.211, "highest_NQR_line_MHz": 0.057}, "Ti1": {"Vzz_1e21_V_per_m2": -0.42, "asymmetry": 0.87, "isotope": "49Ti", "quadrupole_coupling_size_MHz": 2.49, "highest_NQR_line_MHz": 0.489}, "Ti2": {"Vzz_1e21_V_per_m2": 0.72, "asymmetry": 0.7, "isotope": "49Ti", "quadrupole_coupling_size_MHz": 4.28, "highest_NQR_line_MHz": 0.871}, "N1": {"Vzz_1e21_V_per_m2": 0.32, "asymmetry": 0.09, "Vzz_axis": "along b (towards a neighbouring Ti)", "isotope": "14N", "quadrupole_coupling_size_MHz": 0.159, "highest_NQR_line_MHz": 0.122}, "N2": {"Vzz_1e21_V_per_m2": -0.31, "asymmetry": 0.58, "Vzz_axis": "along b (along its bonds to Mg and Ti)", "isotope": "14N", "quadrupole_coupling_size_MHz": 0.152, "highest_NQR_line_MHz": 0.136}}}, "structure": {"cell": {"a": 6.01, "b": 8.48, "c": 2.995}, "sites": [["Mg", "2a", 0, 0, 0], ["Ti", "2b", 0.5, 0, 0], ["Ti", "4f", 0.25, 0.25, 0.5], ["N", "4h", 0.2583, 0, 0.5], ["N", "4i", 0, 0.2521, 0]], "relaxed_in": "r²SCAN", "starting_structure": "a calculated one from the Alexandria database"}, "ground_state": {"method": "r²SCAN", "program": "dft", "energy_above_hull_meV_per_atom": 0, "magnetic_order": "none"}, "notes_on_the_results": {"notes": ["By Löwdin's projections, N1's p orbital along the axis of Vzz holds 1.47 electrons, and the two across it 1.51 each on average; N2's p orbital along the axis of Vzz holds 1.49 electrons, and the two across it 1.45 each on average. These counts move charge from anions to cations, so they compare only between sites with like neighbours, and to about 0.03 electron. In our tests an imbalance of under 0.2 electron followed the gradient poorly.", "At Mg, Ti1 and Ti2, a coarser mesh of k-points may change the gradient by up to a quarter, or by 0.04 × 10²¹ V/m² where it is small.", "Where the asymmetry is near 1, Vzz's sign and axis say little."]}, "run_times": {"this_property": ["r²SCAN single point with electric field gradients, 2 runs (8 atoms): 8 s (2,448 k-points) and 14 s (5,632 k-points) on 16 vCPUs (AMD EPYC).", "r²SCAN single point (8 atoms, 1,056 k-points): 16 s on 4 vCPUs (AMD EPYC).", "Together these used 6.9 vCPU-minutes."]}}